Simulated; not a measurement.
{"formula": "Sr3Ti2O5F4", "space_group": "I4/mmm", "property": "band gap", "method": {"name": "HSE06, without phonons or spin–orbit coupling, but for the values that name the coupling", "program": "dft", "known_error": "In our tests on 25 oxides of early transition metals to which it gave 2 to 4 eV, HSE06 missed the measured gap, mostly an edge of absorption, by 0.4 eV on average, and was usually too wide."}, "notes": ["Coordinates of k are in the reciprocal axes of the conventional cell."], "values": {"band_gap_eV": 3.09, "gap_type": "indirect", "valence_top_at": "zone-boundary point k = (0.5, 0.5, 0.5)", "conduction_bottom_at": "Γ", "least_direct_gap_eV": 3.79, "least_direct_gap_at": "Γ", "band_gap_with_spin_orbit_eV": 3.09}, "measured": ["Measured: band gap 3.51 eV (powder, 295 K, diffuse reflectance)."], "structure": {"cell": {"a": 3.889, "c": 23.201}, "sites": [["Sr", "2a", 0, 0, 0], ["Sr", "4e", 0, 0, 0.186], ["Ti", "4e", 0, 0, 0.4174], ["O", "2b", 0, 0, 0.5], ["O", "8g", 0, 0.5, 0.0846], ["F", "4d", 0, 0.5, 0.25], ["F", "4e", 0, 0, 0.3329]], "relaxed_in": "r²SCAN", "starting_structure": "a calculated one from the Open Quantum Materials Database"}, "ground_state": {"method": "r²SCAN", "program": "dft", "energy_above_hull_meV_per_atom": 53, "band_gap_eV": 2.02, "magnetic_order": "none"}, "notes_on_the_results": {"notes": ["Spin–orbit coupling doesn't change the gap in r²SCAN on this structure, and so is taken not to change HSE06's."]}, "run_times": {"this_property": ["HSE06 single point with band energies (14 atoms, 49 k-points, bands at 2 k-points): 34 s on 16 vCPUs (Intel Xeon).", "r²SCAN+SOC single point with band energies (14 atoms, 49 k-points, with a search for the band edges): 83 s on 16 vCPUs (AMD EPYC).", "Together these used 31 vCPU-minutes.", "Of these, the runs added for a study of the band edges with spin–orbit coupling used 22 vCPU-minutes."]}}